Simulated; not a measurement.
{"material": "amorphous Zr₀.₆Al₀.₄O₁.₈ on monolayer MoS₂", "family": "amorphous insulators on monolayer channels", "design": {"channel": "MoS2", "host": "Zr", "guest": "Al", "share": 0.4, "nitrogen": 0}, "what": "one cell of amorphous Zr₀.₆Al₀.₄O₁.₈", "formula": "Al16Zr24O72", "method": "Quenched from the melt with the learned potential PET-MAD, which also gave the vibrations, and relaxed with its cell in r²SCAN (our DFT code). The gap with vibrations is from one snapshot, so its difference from the gap at rest is noisy. A gap is at Γ. It passes over one filled level for every 20 anions, and up to as many empty ones that are spread over fewer than ten atoms. The optical permittivity is from r²SCAN in VASP.", "check_against_measurements": {"summary": "This method failed its check, against 20 barriers for holes by photoemission on MoS₂ and WS₂ of one or more layers. A change of insulator was 1.31 eV off (root mean square), where 0.5 was allowed and predicting no change gives 1.28. The values were 1.0 eV off, and the worst, one each of TiO₂ and ZnO, 2.5 eV. Three changes of channel on silica were 0.95 eV off, against 0.57. Six conduction edges by internal photoemission were from 0.4 eV too low to 1.4 eV too high. These figures are from before hydrogen was tethered to the anions in the melt. The channel's gap, which the barrier for electrons subtracts, is unchecked, as are the density, the permittivity and the bonds.", "properties": {}}, "caveats": ["By our own rule, a cell is partly crystallised if its cations' strongest Bragg peak is over half a perfect crystal's. Glassy ones have 0.15 to 0.4 of it, and some lie between.", "The hybrid's gaps of these glasses can miss those of real films by about 2 eV either way. Silica's is 9.9 eV against a measured 8.9 (Afanas'ev and Stesmans, 2000)."], "quench_ps": 13.8, "partly_crystallised": false, "density_g_cm3": 4.664, "optical_permittivity_zz": 3.944, "gap_ev": {"r2scan": 4.304, "hse06": 5.426, "dielectric_dependent_pbe0": 6.232, "dielectric_dependent_pbe0_with_vibrations": 6.139}, "cations": {"Al": {"anions_around": 4.375, "median_bond_angstrom": 1.789}, "Zr": {"anions_around": 6.667, "median_bond_angstrom": 2.155}}, "largest_force_left_ev_angstrom": 0.042, "structure_from_learned_potential": {"lattice_angstrom": [[11.101, 0.0, 0.0], [0.0, 11.101, 0.0], [0.0, 0.0, 11.101]], "sites_fractional": [["Al", 0.3624, 0.6385, 0.9469], ["O", 0.9676, 0.6085, 0.6485], ["Zr", 0.9313, 0.8371, 0.0248], ["O", 0.1894, 0.087, 0.3122], ["Zr", 0.4544, 0.4043, 0.7552], ["Al", 0.6417, 0.0901, 0.3725], ["Al", 0.6036, 0.3606, 0.9897], ["O", 0.6898, 0.2324, 0.3239], ["O", 0.8557, 0.2419, 0.5981], ["O", 0.7328, 0.6004, 0.7599], ["O", 0.8685, 0.2075, 0.8806], ["Zr", 0.3628, 0.5796, 0.5352], ["Zr", 0.4605, 0.0664, 0.9789], ["O", 0.2129, 0.5941, 0.9093], ["O", 0.3633, 0.627, 0.1049], ["O", 0.7835, 0.875, 0.1581], ["O", 0.8268, 0.9711, 0.9323], ["Zr", 0.8297, 0.3124, 0.2079], ["O", 0.1738, 0.5955, 0.5433], ["Al", 0.0218, 0.662, 0.5086], ["O", 0.547, 0.9822, 0.8197], ["O", 0.2263, 0.3289, 0.2505], ["Al", 0.8863, 0.6196, 0.7833], ["Zr", 0.4929, 0.5873, 0.2673], ["O", 0.6759, 0.5099, 0.9779], ["O", 0.9898, 0.966, 0.1669], ["O", 0.3019, 0.4833, 0.6974], ["O", 0.0139, 0.0737, 0.7169], ["O", 0.6186, 0.212, 0.9221], ["O", 0.8587, 0.3572, 0.3946], ["Zr", 0.563, 0.1311, 0.6866], ["Zr", 0.0465, 0.5464, 0.0354], ["O", 0.5861, 0.7719, 0.7308], ["O", 0.6269, 0.1492, 0.5191], ["O", 0.6063, 0.3206, 0.6722], ["Zr", 0.6932, 0.3361, 0.5007], ["Al", 0.0797, 0.0958, 0.198], ["O", 0.583, 0.429, 0.3784], ["Zr", 0.4983, 0.8507, 0.4484], ["O", 0.3378, 0.9316, 0.3943], ["O", 0.1606, 0.3967, 0.006], ["O", 0.1363, 0.7354, 0.7556], ["Zr", 0.9717, 0.214, 0.4556], ["Al", 0.3474, 0.8952, 0.2372], ["O", 0.4502, 0.3788, 0.9408], ["O", 0.6751, 0.8227, 0.5039], ["Al", 0.8734, 0.1525, 0.7301], ["Zr", 0.4091, 0.875, 0.7361], ["Zr", 0.315, 0.3495, 0.087], ["Zr", 0.0247, 0.8894, 0.7263], ["O", 0.1345, 0.5555, 0.1981], ["Al", 0.5553, 0.3169, 0.2658], ["O", 0.3819, 0.7613, 0.5888], ["O", 0.8092, 0.1448, 0.1151], ["Zr", 0.6022, 0.8543, 0.1334], ["Zr", 0.2975, 0.2276, 0.3915], ["Al", 0.844, 0.0176, 0.207], ["O", 0.8483, 0.8855, 0.6529], ["Zr", 0.227, 0.1292, 0.7285], ["O", 0.8809, 0.6524, 0.0554], ["O", 0.8914, 0.7702, 0.8407], ["O", 0.5234, 0.6556, 0.4424], ["O", 0.113, 0.3147, 0.4594], ["O", 0.0776, 0.9066, 0.9019], ["O", 0.3966, 0.2273, 0.7228], ["O", 0.5169, 0.5321, 0.6297], ["O", 0.09, 0.7304, 0.0367], ["O", 0.4611, 0.2015, 0.3288], ["O", 0.754, 0.5192, 0.5167], ["O", 0.8743, 0.7064, 0.4269], ["O", 0.1363, 0.2651, 0.8009], ["O", 0.7918, 0.0184, 0.3599], ["O", 0.4758, 0.9832, 0.5985], ["O", 0.2412, 0.1306, 0.5418], ["Zr", 0.1367, 0.5575, 0.7359], ["O", 0.3099, 0.6062, 0.3405], ["O", 0.9648, 0.1885, 0.2704], ["Zr", 0.8586, 0.881, 0.4726], ["Zr", 0.6505, 0.6505, 0.5901], ["O", 0.2074, 0.9434, 0.6622], ["O", 0.6258, 0.0158, 0.0422], ["O", 1.0, 0.03, 0.4664], ["O", 0.0498, 0.8212, 0.5249], ["O", 0.1097, 0.1556, 0.0573], ["O", 0.3357, 0.7895, 0.8954], ["O", 0.4633, 0.7811, 0.2639], ["O", 0.3307, 0.0298, 0.8419], ["O", 0.4198, 0.9387, 0.1023], ["O", 0.571, 0.964, 0.3134], ["O", 0.2128, 0.8215, 0.2237], ["Al", 0.1751, 0.7765, 0.9083], ["Zr", 0.1762, 0.9656, 0.4759], ["O", 0.6307, 0.661, 0.172], ["O", 0.6482, 0.7749, 0.9581], ["O", 0.9898, 0.5193, 0.8544], ["O", 0.3277, 0.4058, 0.4587], ["Al", 0.6257, 0.6366, 0.8769], ["O", 0.3745, 0.1882, 0.0736], ["Al", 0.2418, 0.6725, 0.2022], ["Al", 0.7486, 0.1165, 0.9691], ["Zr", 0.1701, 0.4674, 0.3658], ["Al", 0.8514, 0.5368, 0.387], ["O", 0.6539, 0.3347, 0.1355], ["O", 0.0088, 0.5401, 0.4029], ["O", 0.8037, 0.5062, 0.2376], ["O", 0.9364, 0.3858, 0.0722], ["Al", 0.7508, 0.5787, 0.1068], ["O", 0.4493, 0.4215, 0.1922], ["O", 0.4781, 0.5864, 0.8574], ["Zr", 0.0332, 0.2669, 0.9516], ["Zr", 0.7201, 0.891, 0.804], ["O", 0.7341, 0.0711, 0.7372]]}, "structure_after_r2scan": {"lattice_angstrom": [[11.033, 0.005, 0.214], [0.005, 10.932, -0.22], [0.214, -0.22, 11.147]], "sites_fractional": [["Al", 0.3651, 0.6505, 0.9518], ["O", 0.9698, 0.5813, 0.6582], ["Zr", 0.9262, 0.8386, 0.0234], ["O", 0.2132, 0.0752, 0.2547], ["Zr", 0.4618, 0.4124, 0.7564], ["Al", 0.6551, 0.087, 0.3768], ["Al", 0.6056, 0.3559, 0.9911], ["O", 0.6861, 0.2318, 0.3241], ["O", 0.8541, 0.2317, 0.5929], ["O", 0.7315, 0.6111, 0.7628], ["O", 0.8602, 0.2151, 0.8781], ["Zr", 0.3701, 0.5723, 0.5344], ["Zr", 0.4469, 0.0526, 0.9799], ["O", 0.2163, 0.5995, 0.9138], ["O", 0.367, 0.6402, 0.1079], ["O", 0.7843, 0.8861, 0.1576], ["O", 0.8227, 0.9718, 0.9225], ["Zr", 0.8326, 0.31, 0.2074], ["O", 0.1739, 0.5783, 0.5461], ["Al", 0.0216, 0.6448, 0.5238], ["O", 0.5385, 0.9792, 0.8195], ["O", 0.2301, 0.3252, 0.2458], ["Al", 0.8864, 0.6073, 0.7929], ["Zr", 0.506, 0.5897, 0.2712], ["O", 0.6854, 0.5053, 0.9811], ["O", 0.9982, 0.966, 0.1502], ["O", 0.3107, 0.4889, 0.6974], ["O", 0.008, 0.0712, 0.7154], ["O", 0.6155, 0.2057, 0.9211], ["O", 0.8602, 0.3485, 0.3921], ["Zr", 0.5581, 0.1304, 0.6925], ["Zr", 0.0589, 0.5582, 0.0481], ["O", 0.5746, 0.7803, 0.7052], ["O", 0.6179, 0.1482, 0.5199], ["O", 0.6112, 0.3201, 0.6805], ["Zr", 0.686, 0.3346, 0.5021], ["Al", 0.0882, 0.0994, 0.1648], ["O", 0.5776, 0.4314, 0.3804], ["Zr", 0.4968, 0.8574, 0.444], ["O", 0.351, 0.9731, 0.3975], ["O", 0.1645, 0.4019, 0.0061], ["O", 0.1361, 0.7264, 0.7569], ["Zr", 0.9691, 0.1961, 0.4488], ["Al", 0.3126, 0.942, 0.2453], ["O", 0.4566, 0.3849, 0.9414], ["O", 0.6765, 0.8454, 0.4934], ["Al", 0.8661, 0.1512, 0.7281], ["Zr", 0.3955, 0.8769, 0.7274], ["Zr", 0.3183, 0.3595, 0.0835], ["Zr", 0.0199, 0.8841, 0.7357], ["O", 0.1492, 0.5647, 0.2057], ["Al", 0.5551, 0.3173, 0.2636], ["O", 0.3614, 0.769, 0.5661], ["O", 0.8079, 0.1415, 0.1149], ["Zr", 0.5972, 0.8612, 0.1444], ["Zr", 0.2952, 0.214, 0.3823], ["Al", 0.8582, 0.0257, 0.2105], ["O", 0.8431, 0.8695, 0.659], ["Zr", 0.2229, 0.1391, 0.7183], ["O", 0.8863, 0.6533, 0.0645], ["O", 0.899, 0.7614, 0.8457], ["O", 0.5378, 0.662, 0.4457], ["O", 0.1065, 0.3036, 0.4425], ["O", 0.077, 0.9085, 0.9026], ["O", 0.3915, 0.237, 0.7164], ["O", 0.5244, 0.5336, 0.6246], ["O", 0.0939, 0.7436, 0.0454], ["O", 0.4561, 0.2014, 0.3107], ["O", 0.7554, 0.5041, 0.529], ["O", 0.8536, 0.6914, 0.4583], ["O", 0.1291, 0.2914, 0.779], ["O", 0.8085, 0.0282, 0.3685], ["O", 0.4659, 0.9886, 0.6023], ["O", 0.2223, 0.1242, 0.5349], ["Zr", 0.1386, 0.5409, 0.7406], ["O", 0.323, 0.5975, 0.3482], ["O", 0.9701, 0.1761, 0.2592], ["Zr", 0.8606, 0.8768, 0.4799], ["Zr", 0.663, 0.6622, 0.583], ["O", 0.2048, 0.9392, 0.665], ["O", 0.6149, 0.0145, 0.0424], ["O", 0.0164, 0.0104, 0.4536], ["O", 0.0455, 0.8049, 0.5356], ["O", 0.0961, 0.1628, 0.0254], ["O", 0.335, 0.799, 0.8956], ["O", 0.4588, 0.7809, 0.2737], ["O", 0.3243, 0.0396, 0.8323], ["O", 0.4042, 0.9357, 0.1123], ["O", 0.5837, 0.9657, 0.3076], ["O", 0.2092, 0.8243, 0.2873], ["Al", 0.1737, 0.7758, 0.9076], ["Zr", 0.1834, 0.9363, 0.4826], ["O", 0.6374, 0.6677, 0.1683], ["O", 0.645, 0.7773, 0.9538], ["O", 0.9903, 0.5105, 0.8678], ["O", 0.3255, 0.3924, 0.458], ["Al", 0.632, 0.6278, 0.8911], ["O", 0.3642, 0.1917, 0.058], ["Al", 0.2596, 0.6827, 0.2273], ["Al", 0.7428, 0.1142, 0.9727], ["Zr", 0.1744, 0.4625, 0.3669], ["Al", 0.8506, 0.5246, 0.3961], ["O", 0.6596, 0.3324, 0.1337], ["O", 0.0084, 0.5394, 0.4006], ["O", 0.7968, 0.5071, 0.2487], ["O", 0.9377, 0.394, 0.08], ["Al", 0.7592, 0.5733, 0.1137], ["O", 0.4568, 0.4264, 0.1883], ["O", 0.4834, 0.5921, 0.8607], ["Zr", 0.0246, 0.2873, 0.9354], ["Zr", 0.7083, 0.8865, 0.8054], ["O", 0.7289, 0.0658, 0.73]]}, "run_times": ["r²SCAN and HSE06 on the channel in our DFT code, 2 runs (3 to 12 atoms): 8 to 30 s each on 16 vCPUs (AMD EPYC, Intel Xeon).", "melt, quench and vibrations of the glass with PET-MAD, 6 runs (112 atoms): 2,454 to 3,212 s each on 4 vCPUs (AMD EPYC).", "r²SCAN relaxation of the glass in our DFT code, 6 runs (112 atoms): 98 to 473 s each on 16 vCPUs (AMD EPYC, Intel Xeon).", "levels of the glass in our DFT code, once with HSE06 and twice with dielectric-dependent PBE0, 6 runs (112 atoms): 279 to 484 s each on 16 vCPUs (AMD EPYC, Intel Xeon).", "melt and quench of the film with PET-MAD, 16 runs (124 atoms): 737 to 2,290 s each on 4 vCPUs (AMD EPYC, Intel Xeon).", "relaxation of the sheet on the film with PET-MAD and D3, 16 runs (160 atoms): 459 to 663 s each on 4 vCPUs (AMD EPYC).", "r²SCAN+rVV10 relaxation of the stack in our DFT code, 16 runs (160 atoms): 52 to 189 s each on 16 vCPUs (AMD EPYC, Intel Xeon)."]}